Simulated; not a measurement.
{"series": "β-Hydride elimination from X in AlCl2X, in the gas", "what_changes": "the ligand X", "about": "These values are gathered from the members' own records, and the series may have further members that aren't given here. A pair of members is compared in the methods that have both. The methods disagree on it if two put it in opposite orders, each by more than any stated margin, and it's otherwise too close to tell if one is within that margin. Signs are counted likewise. A percentage is null where the mean size is within the margin. Agreement between methods doesn't show that they're right.", "quantities": [{"quantity": "the reaction's enthalpy at 298 K, in kJ/mol", "methods_and_checks": ["Single points, in Gaussian bases, on PBE0-D3(BJ) structures, with shared vibrational and spin–orbit terms. CCSD(T) is in a triple-zeta basis, with MP2's correction to quadruple zeta. A member may never have been made. The check that follows covers only the members that are marked as within it. On 16 measured enthalpies of reductive elimination (of H2, CH4, SiH4 or a halogen, mostly from groups 13 and 14), ωB97M-V is off by a mean of 11 kJ/mol (3.7%), and passes the marks that were set beforehand."], "members": [{"member": "AlEtCl2 (X = Et)", "ωB97M-V": 130.3, "PBE0-D3(BJ)": 144.6, "r²SCAN-D4": 136.7, "ωB97M(2)": 130.0, "CCSD(T)": 123.7}, {"member": "Al(nPr)Cl2 (X = nPr, propyl)", "ωB97M-V": 121.9, "PBE0-D3(BJ)": 133.7, "r²SCAN-D4": 125.0, "ωB97M(2)": 121.5, "CCSD(T)": 116.1}, {"member": "Al(iPr)Cl2 (X = iPr, isopropyl)", "ωB97M-V": 110.0, "PBE0-D3(BJ)": 122.0, "r²SCAN-D4": 113.0, "ωB97M(2)": 110.2, "CCSD(T)": 105.1}, {"member": "Al(nBu)Cl2 (X = nBu, butyl)", "ωB97M-V": 130.0, "PBE0-D3(BJ)": 142.3, "r²SCAN-D4": 132.3, "ωB97M(2)": 127.7, "CCSD(T)": 121.8}, {"member": "Al(iBu)Cl2 (X = iBu, isobutyl)", "ωB97M-V": 114.5, "PBE0-D3(BJ)": 123.9, "r²SCAN-D4": 115.3, "ωB97M(2)": 114.5, "CCSD(T)": 110.2}, {"member": "Al(tBu)Cl2 (X = tBu, tert-butyl)", "ωB97M-V": 97.5, "PBE0-D3(BJ)": 107.5, "r²SCAN-D4": 98.2, "ωB97M(2)": 98.2, "CCSD(T)": 93.5}, {"member": "Al(vinyl)Cl2 (X = vinyl, vinyl)", "ωB97M-V": 188.5, "PBE0-D3(BJ)": 208.4, "r²SCAN-D4": 200.7, "ωB97M(2)": 183.9, "CCSD(T)": 181.6}, {"member": "AlCl2(NHMe) (X = NHMe, methylamido)", "ωB97M-V": 197.6, "PBE0-D3(BJ)": 208.8, "r²SCAN-D4": 206.6, "ωB97M(2)": 197.8, "CCSD(T)": 194.9}, {"member": "AlCl2(NHEt) (X = NHEt, ethylamido)", "ωB97M-V": 178.9, "PBE0-D3(BJ)": 187.8, "r²SCAN-D4": 184.5, "ωB97M(2)": 180.0, "CCSD(T)": 179.1}, {"member": "AlCl2(NHiPr) (X = NHiPr, isopropylamido)", "ωB97M-V": 169.7, "PBE0-D3(BJ)": 176.3, "r²SCAN-D4": 172.9, "ωB97M(2)": 171.4, "CCSD(T)": 171.5}, {"member": "AlCl2(NMe2) (X = NMe2, dimethylamido)", "ωB97M-V": 183.6, "PBE0-D3(BJ)": 193.1, "r²SCAN-D4": 189.3, "ωB97M(2)": 184.4, "CCSD(T)": 182.0}, {"member": "AlCl2(NEtMe) (X = NEtMe, ethylmethylamido)", "ωB97M-V": 162.9, "PBE0-D3(BJ)": 169.9, "r²SCAN-D4": 165.1, "ωB97M(2)": 164.0, "CCSD(T)": 163.7}, {"member": "AlCl2(NEt2) (X = NEt2, diethylamido)", "ωB97M-V": 161.6, "PBE0-D3(BJ)": 168.6, "r²SCAN-D4": 163.4, "ωB97M(2)": 162.3, "CCSD(T)": 162.3}, {"member": "AlCl2(NiPr2) (X = NiPr2, diisopropylamido)", "ωB97M-V": 155.2, "PBE0-D3(BJ)": 159.8, "r²SCAN-D4": 153.3, "ωB97M(2)": 155.1, "CCSD(T)": 155.3}, {"member": "AlCl2(OMe) (X = OMe, methoxo)", "ωB97M-V": 211.6, "PBE0-D3(BJ)": 218.0, "r²SCAN-D4": 220.8, "ωB97M(2)": 209.4, "CCSD(T)": 212.1}, {"member": "AlCl2(OEt) (X = OEt, ethoxo)", "ωB97M-V": 188.5, "PBE0-D3(BJ)": 192.2, "r²SCAN-D4": 193.6, "ωB97M(2)": 187.7, "CCSD(T)": 192.4}, {"member": "AlCl2(OiPr) (X = OiPr, isopropoxo)", "ωB97M-V": 175.8, "PBE0-D3(BJ)": 177.7, "r²SCAN-D4": 178.3, "ωB97M(2)": 175.2, "CCSD(T)": 180.9}, {"member": "AlCl2(O2CH) (X = O2CH, formato)", "ωB97M-V": 175.6, "PBE0-D3(BJ)": 173.7, "r²SCAN-D4": 174.0, "ωB97M(2)": 169.3, "CCSD(T)": 176.6}], "agreement": {"margin": 4.0, "all methods": {"on_each_member's_sign": {"agree": 18, "disagree": 0}, "on_each_pair's_order": {"agree": 135, "disagree": 1, "too_close_to_tell": 17}}, "PBE0-D3(BJ) against ωB97M-V": {"on_each_member's_sign": {"agree": 18, "disagree": 0}, "on_each_pair's_order": {"agree": 141, "disagree": 0, "too_close_to_tell": 12}, "mean_difference": 8.59, "mean_absolute_difference_as_percent_of_the_mean_size": 5.6, "mean_absolute_difference_in_changes_between_members_as_percent_of_their_mean_size": 14.4}, "r²SCAN-D4 against ωB97M-V": {"on_each_member's_sign": {"agree": 18, "disagree": 0}, "on_each_pair's_order": {"agree": 145, "disagree": 0, "too_close_to_tell": 8}, "mean_difference": 3.85, "mean_absolute_difference_as_percent_of_the_mean_size": 2.7, "mean_absolute_difference_in_changes_between_members_as_percent_of_their_mean_size": 10.9}, "ωB97M(2) against ωB97M-V": {"on_each_member's_sign": {"agree": 18, "disagree": 0}, "on_each_pair's_order": {"agree": 142, "disagree": 0, "too_close_to_tell": 11}, "mean_difference": -0.617, "mean_absolute_difference_as_percent_of_the_mean_size": 0.8, "mean_absolute_difference_in_changes_between_members_as_percent_of_their_mean_size": 5.5}, "CCSD(T) against ωB97M-V": {"on_each_member's_sign": {"agree": 18, "disagree": 0}, "on_each_pair's_order": {"agree": 141, "disagree": 0, "too_close_to_tell": 12}, "mean_difference": -1.72, "mean_absolute_difference_as_percent_of_the_mean_size": 2.1, "mean_absolute_difference_in_changes_between_members_as_percent_of_their_mean_size": 11.7}}}, {"quantity": "the saddle point's enthalpy over the separate reactants at 298 K, in kJ/mol", "methods_and_checks": ["Single points, in Gaussian bases, on PBE0-D3(BJ) structures, with shared vibrational and spin–orbit terms. CCSD(T) is in a triple-zeta basis, with MP2's correction to quadruple zeta. A member may never have been made. The check that follows covers only the members that are marked as within it. A check on 9 measured activation energies (of β-hydride elimination from alkyls of B, Al and Ga, and of the decay of SiH4, Si2H6 and GeH4) missed its marks, as only 5 gave a saddle in PBE0. With ωB97M-V added for such saddles, 9 of the same cases give one, and ωB97M-V is off by a mean of 10 kJ/mol (6.3%), and most on Si2H6, whose saddle lies under its products. Its changes between like molecules are 83% off, and too few are clear for a verdict."], "members": [{"member": "AlEtCl2 (X = Et)", "note": "It's within the check.", "ωB97M-V": 154.5, "PBE0-D3(BJ)": 148.1, "r²SCAN-D4": 137.6, "ωB97M(2)": 159.7, "CCSD(T)": 157.5}, {"member": "Al(nPr)Cl2 (X = nPr, propyl)", "note": "It's within the check.", "ωB97M-V": 135.9, "PBE0-D3(BJ)": 129.1, "r²SCAN-D4": 117.7, "ωB97M(2)": 140.4, "CCSD(T)": 139.7}, {"member": "Al(iPr)Cl2 (X = iPr, isopropyl)", "note": "It's within the check.", "ωB97M-V": 149.0, "PBE0-D3(BJ)": 140.9, "r²SCAN-D4": 130.4, "ωB97M(2)": 154.3, "CCSD(T)": 152.2}, {"member": "Al(nBu)Cl2 (X = nBu, butyl)", "note": "It's within the check.", "ωB97M-V": 138.8, "PBE0-D3(BJ)": 132.6, "r²SCAN-D4": 120.3, "ωB97M(2)": 141.5, "CCSD(T)": 140.5}, {"member": "Al(iBu)Cl2 (X = iBu, isobutyl)", "note": "It's within the check.", "ωB97M-V": 118.5, "PBE0-D3(BJ)": 111.4, "r²SCAN-D4": 99.8, "ωB97M(2)": 122.8, "CCSD(T)": 123.8}, {"member": "Al(tBu)Cl2 (X = tBu, tert-butyl)", "note": "It's within the check.", "ωB97M-V": 150.7, "PBE0-D3(BJ)": 141.5, "r²SCAN-D4": 131.8, "ωB97M(2)": 156.3, "CCSD(T)": 153.9}, {"member": "Al(vinyl)Cl2 (X = vinyl, vinyl)", "ωB97M-V": 207.9, "PBE0-D3(BJ)": 208.3, "r²SCAN-D4": 197.4, "ωB97M(2)": 212.4, "CCSD(T)": 211.7}, {"member": "AlCl2(NHMe) (X = NHMe, methylamido)", "note": "In enthalpy the saddle lies below the separate products, so parting those takes more than this barrier.", "ωB97M-V": 168.2, "PBE0-D3(BJ)": 162.6, "r²SCAN-D4": 153.1, "ωB97M(2)": 172.0, "CCSD(T)": 171.1}, {"member": "AlCl2(NHEt) (X = NHEt, ethylamido)", "note": "In enthalpy the saddle lies below the separate products, so parting those takes more than this barrier.", "ωB97M-V": 143.5, "PBE0-D3(BJ)": 135.8, "r²SCAN-D4": 126.0, "ωB97M(2)": 148.0, "CCSD(T)": 148.8}, {"member": "AlCl2(NHiPr) (X = NHiPr, isopropylamido)", "note": "In enthalpy the saddle lies below the separate products, so parting those takes more than this barrier.", "ωB97M-V": 127.8, "PBE0-D3(BJ)": 120.4, "r²SCAN-D4": 110.9, "ωB97M(2)": 132.8, "CCSD(T)": 134.8}, {"member": "AlCl2(NMe2) (X = NMe2, dimethylamido)", "note": "In enthalpy the saddle lies below the separate products, so parting those takes more than this barrier.", "ωB97M-V": 164.9, "PBE0-D3(BJ)": 158.8, "r²SCAN-D4": 148.6, "ωB97M(2)": 168.8, "CCSD(T)": 167.4}, {"member": "AlCl2(NEtMe) (X = NEtMe, ethylmethylamido)", "note": "In enthalpy the saddle lies below the separate products, so parting those takes more than this barrier.", "ωB97M-V": 142.8, "PBE0-D3(BJ)": 134.9, "r²SCAN-D4": 124.4, "ωB97M(2)": 147.3, "CCSD(T)": 147.4}, {"member": "AlCl2(NEt2) (X = NEt2, diethylamido)", "note": "In enthalpy the saddle lies below the separate products, so parting those takes more than this barrier.", "ωB97M-V": 139.4, "PBE0-D3(BJ)": 133.1, "r²SCAN-D4": 122.3, "ωB97M(2)": 143.3, "CCSD(T)": 144.1}, {"member": "AlCl2(NiPr2) (X = NiPr2, diisopropylamido)", "note": "In enthalpy the saddle lies below the separate products, so parting those takes more than this barrier.", "ωB97M-V": 123.8, "PBE0-D3(BJ)": 116.1, "r²SCAN-D4": 105.7, "ωB97M(2)": 127.5, "CCSD(T)": 129.3}, {"member": "AlCl2(OMe) (X = OMe, methoxo)", "note": "In enthalpy the saddle lies below the separate products, so parting those takes more than this barrier.", "ωB97M-V": 180.5, "PBE0-D3(BJ)": 179.8, "r²SCAN-D4": 173.8, "ωB97M(2)": 182.2, "CCSD(T)": 185.1}, {"member": "AlCl2(OEt) (X = OEt, ethoxo)", "note": "In enthalpy the saddle lies below the separate products, so parting those takes more than this barrier.", "ωB97M-V": 142.1, "PBE0-D3(BJ)": 138.2, "r²SCAN-D4": 130.4, "ωB97M(2)": 145.8, "CCSD(T)": 150.6}, {"member": "AlCl2(OiPr) (X = OiPr, isopropoxo)", "note": "In enthalpy the saddle lies below the separate products, so parting those takes more than this barrier.", "ωB97M-V": 117.5, "PBE0-D3(BJ)": 112.1, "r²SCAN-D4": 103.4, "ωB97M(2)": 121.8, "CCSD(T)": 127.5}, {"member": "AlCl2(O2CH) (X = O2CH, formato)", "ωB97M-V": 189.0, "PBE0-D3(BJ)": 179.1, "r²SCAN-D4": 172.0, "ωB97M(2)": 188.1, "CCSD(T)": 193.6}], "agreement": {"margin": 4.0, "all methods": {"on_each_member's_sign": {"agree": 18, "disagree": 0}, "on_each_pair's_order": {"agree": 131, "disagree": 0, "too_close_to_tell": 22}}, "PBE0-D3(BJ) against ωB97M-V": {"on_each_member's_sign": {"agree": 18, "disagree": 0}, "on_each_pair's_order": {"agree": 132, "disagree": 0, "too_close_to_tell": 21}, "mean_difference": -6.22, "mean_absolute_difference_as_percent_of_the_mean_size": 4.2, "mean_absolute_difference_in_changes_between_members_as_percent_of_their_mean_size": 10.0}, "r²SCAN-D4 against ωB97M-V": {"on_each_member's_sign": {"agree": 18, "disagree": 0}, "on_each_pair's_order": {"agree": 133, "disagree": 0, "too_close_to_tell": 20}, "mean_difference": -16.1, "mean_absolute_difference_as_percent_of_the_mean_size": 10.7, "mean_absolute_difference_in_changes_between_members_as_percent_of_their_mean_size": 12.3}, "ωB97M(2) against ωB97M-V": {"on_each_member's_sign": {"agree": 18, "disagree": 0}, "on_each_pair's_order": {"agree": 138, "disagree": 0, "too_close_to_tell": 15}, "mean_difference": 3.9, "mean_absolute_difference_as_percent_of_the_mean_size": 2.7, "mean_absolute_difference_in_changes_between_members_as_percent_of_their_mean_size": 5.4}, "CCSD(T) against ωB97M-V": {"on_each_member's_sign": {"agree": 18, "disagree": 0}, "on_each_pair's_order": {"agree": 134, "disagree": 0, "too_close_to_tell": 19}, "mean_difference": 4.68, "mean_absolute_difference_as_percent_of_the_mean_size": 3.1, "mean_absolute_difference_in_changes_between_members_as_percent_of_their_mean_size": 8.3}}}]}